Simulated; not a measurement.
{"formula": "Ga2SnGeS6", "space_group": "Fdd2", "property": "the band gap in LAK, TASK, mTASK or HLE17, semilocal stand-ins for a hybrid", "method": {"name": "a meta-GGA made for gaps, starting from the crystal as relaxed in r²SCAN+rVV10", "program": "VASP 6.6.1", "settings": {"functional": "mTASK"}, "run_in": "mTASK", "in_general": "Each meta-GGA is self-consistent on the ground state's structure and magnetic order, without spin–orbit coupling. Against measured gaps, our mean signed errors for s–p semiconductors and for insulators over 4.5 eV were: TASK +0.1 and −0.5 eV, mTASK +0.4 and +0.5, LAK −0.2 and −2.4, HLE17 −0.3 and −1.7, and r²SCAN −0.6 and −2.5. All were low for oxides with empty d shells, and TASK averaged −0.7 in oxides and fluorides. VASP gives the levels, and our own scripts find the band edges. Any check in GPAW calls Libxc through a wrapper of our own for LAK and HLE17, and makes some of its PAW files afresh."}, "values": {"band_gap_in_mTASK_in_eV": 2.23, "excess_of_the_least_direct_gap_over_the_band_gap_in_mTASK_in_eV": 0}, "structure": {"cell": {"a": 7.167, "b": 45.27, "c": 11.646}, "sites": [["Ga", "16b", 0.0075, 0.1844, 0], ["Ga", "16b", 0.0268, 0.1336, 0.2306], ["Sn", "16b", 0.04, 0.3256, 0.0976], ["Ge", "8a", 0, 0, 0.3129], ["Ge", "8a", 0, 0, 0.8022], ["S", "16b", -0.0021, 0.0397, 0.2031], ["S", "16b", 0.0135, 0.3695, 0.924], ["S", "16b", -0.0049, 0.1441, 0.8933], ["S", "16b", 0.0074, 0.2544, 0.1773], ["S", "16b", 0.0172, 0.0392, 0.6861], ["S", "16b", 0.0923, 0.1809, 0.1857]], "relaxed_in": "r²SCAN+rVV10", "starting_structure": "a calculated one from the Materials Project"}, "notes_on_the_results": {"notes": ["Band gap in mTASK, by VASP, on the structure that r²SCAN+rVV10 gave: 2.23 eV, direct, at Γ.", "Band gap in r²SCAN+rVV10 itself, by our DFT code in the ground state: 1.51 eV, direct, at Γ."]}, "run_times": {"this_calculation": ["VASP, mTASK ground state and band-edge search (40 atoms, 15 k-points): 46 min on 16 vCPUs (AMD EPYC)."]}}